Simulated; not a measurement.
{"formula": "Sr2Mg12Sn7", "space_group": "P-3", "property": "electric field gradients and quadrupole couplings", "method": {"name": "r²SCAN", "program": "dft", "known_error": "In our tests on 74 crystals, 83 quadrupole couplings of various elements lay typically 10% from the measured ones, and within 25% four times in five, though small ones can be far off."}, "notes": ["The gradients are for atoms at rest. Vzz is the tensor's principal value of largest size. A coupling is the size of eQVzz/h, for the isotope's tabulated quadrupole moment Q (Stone, IAEA, INDC(NDS)-0833, 2021). A site's number counts its element's sites in the structure's order.", "Spin–orbit coupling is left out, which can move the gradients at and beside Sn. In our tests it moved some heavy elements' by next to nothing, and Bi's in Bi₂Se₃ by over half."], "caution": "Some of these results are doubtful; see the notes after them.", "structure": {"cell": {"a": 11.663, "c": 4.597}, "sites": [["Sr", "2d", "1/3", "2/3", 0.2439], ["Mg", "6g", 0.0482, 0.4285, 0.7502], ["Mg", "6g", 0.1111, 0.2593, 0.2424], ["Sn", "1a", 0, 0, 0], ["Sn", "6g", 0.1227, 0.7061, 0.7434]], "relaxed_in": "r²SCAN", "starting_structure": "a calculated one from the Alexandria database"}, "values": {"sites": {"Sr": {"Vzz_1e21_V_per_m2": -2.43, "asymmetry": 0.0, "isotope": "87Sr", "quadrupole_coupling_size_MHz": 18.0, "highest_NQR_line_MHz": 2.99}, "Mg1": {"Vzz_1e21_V_per_m2": -0.38, "asymmetry": 0.36, "Vzz_axis": "at right angles to c (towards a neighbouring Mg)", "isotope": "25Mg", "quadrupole_coupling_size_MHz": 1.84, "highest_NQR_line_MHz": 0.538}, "Mg2": {"Vzz_1e21_V_per_m2": 0.98, "asymmetry": 0.48, "Vzz_axis": "at 83° to its shortest bond (to Sn)", "isotope": "25Mg", "quadrupole_coupling_size_MHz": 4.7, "highest_NQR_line_MHz": 1.35}, "Sn1": {"Vzz_1e21_V_per_m2": 8.73, "asymmetry": 0.0}, "Sn2": {"Vzz_1e21_V_per_m2": -2.95, "asymmetry": 0.69}}}, "ground_state": {"method": "r²SCAN", "program": "dft", "energy_above_hull_meV_per_atom": 15, "magnetic_order": "none"}, "notes_on_the_results": {"notes": ["At Sr, Sn1 and Sn2, a coarser mesh of k-points may change the gradient by up to a quarter, or by 0.04 × 10²¹ V/m² where it is small.", "The remaining notes are on the crystal's structure and ground state.", "Another structure of this formula, one built by analogy with a form of Sr₂Mg₁₂Pt₇, in space group P-6, lies 11 meV per atom below the crystal.", "The ground state's bands, in r²SCAN, touch or overlap only slightly, and that functional can close a real gap."]}, "run_times": {"this_property": ["r²SCAN single point with electric field gradients, 2 runs (21 atoms): 20 s (192 k-points) and 29 s (375 k-points) on 16 vCPUs (AMD EPYC)."]}}